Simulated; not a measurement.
{"formula": "VSe2", "space_group": "P-3m1", "property": "the elastic constants, and the bulk, shear and Young's moduli", "method": {"name": "small strains, starting from the crystal as relaxed in SCAN", "program": "VASP 6.6.1", "run_in": "SCAN", "as_run": ["VASP strained the relaxed crystal, in SCAN."], "in_general": "The cell is strained slightly along each independent direction, its atoms are relaxed, and the elastic constants are read from the stresses, in the ground state's own method and magnetic order. The moduli are Hill's means for a dense polycrystal at 0 K. They say how a perfect crystal gives at first, and nothing of when it yields or breaks. Our DFT code, VASP or ABINIT gives the forces and stresses, and our own scripts fit the constants to them. Outside our DFT code they also relax the atoms, and they correct VASP's stress for its cutoff.", "caveats": ["The ground state's runs didn't search the filling of the open d or f shell, so a state of lower energy, perhaps with a gap, may have been missed."]}, "notes": ["VASP strained the relaxed crystal, in SCAN."], "caution": "Some of these results are doubtful; see the notes after them.", "values": {"bulk_modulus_in_GPa": null, "shear_modulus_in_GPa": null, "Young's_modulus_in_GPa": null}, "structure": {"cell": {"a": 3.405, "c": 6.348}, "sites": [["V", "1a", 0, 0, 0], ["Se", "2d", "1/3", "2/3", 0.2415]], "relaxed_in": "SCAN", "starting_structure": "a calculated one from the Materials Project"}, "notes_on_the_results": {"notes": ["Stiffness: no reliable result. A strained cell lies 2.0 meV per atom lower than it would if its stress were linear in the strain, so the stresses give no reliable elastic constants. That can happen where a strain lets an open shell's orbitals or spins settle into another state, or where the crystal is near an instability.", "A linear fit to the stresses all the same gives, in GPa, C₁₁ = 49.0, C₁₂ = 82.6, C₁₃ = 9.5, C₃₃ = 24.3, C₄₄ = 8.6, C₁₄ = 4.6 (atoms relaxed under strains of about 2%, x along a and y in the plane of a and b). By those the crystal would be mechanically unstable. These numbers may be far off, and don't count as results."]}, "run_times": {"this_calculation": ["The learned potential PET-OMat, finite-difference Hessian to precondition DFT's relaxation, 5 runs (3 atoms): 7 to 9 s each on 4 vCPUs (AMD EPYC), summing to 41 s.", "VASP, SCAN relaxation in a fixed cell for the elastic constants, 4 runs (3 atoms, 5,808 k-points, spin-polarised): from 36 min (3 steps) to 7.4 h (6 steps) on 32 vCPUs, summing to 12 h.", "VASP, SCAN relaxation in a fixed cell for the elastic constants (3 atoms, 5,808 k-points, spin-polarised, 2 steps): 15 min on 16 vCPUs (AMD EPYC).", "Together these used 376 vCPU-hours."]}}